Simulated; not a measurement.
{"formula": "MgF2", "space_group": "P4_2/mnm", "property": "the band gap in LAK, TASK, mTASK or HLE17, semilocal stand-ins for a hybrid", "method": {"name": "a meta-GGA made for gaps, starting from the crystal as relaxed in r²SCAN", "program": "VASP 6.6.1", "settings": {"functional": "LAK"}, "run_in": "LAK", "in_general": "Each meta-GGA is self-consistent on the ground state's structure and magnetic order, without spin–orbit coupling. In our tests against measured gaps, mean errors for s–p semiconductors and wide-gap insulators were: TASK +0.1 and −0.5 eV, mTASK +0.4 and +0.5, LAK −0.2 and −2.4, HLE17 −0.3 and −1.7, and r²SCAN −0.6 and −2.5. All were low for oxides with empty d shells, and TASK averaged −0.7 in oxides and fluorides. VASP gives the levels, and our own scripts find the band edges. Any check in GPAW calls Libxc through a wrapper of our own for LAK and HLE17, and makes some of its PAW files afresh."}, "structure": {"cell": {"a": 4.622, "c": 3.047}, "sites": [["Mg", "2a", 0, 0, 0], ["F", "4f", 0.3029, 0.3029, 0]], "relaxed_in": "r²SCAN", "starting_structure": "a measured one from the Crystallography Open Database"}, "values": {"band_gap_in_LAK_in_eV": 7.94, "excess_of_the_least_direct_gap_over_the_band_gap_in_LAK_in_eV": 0}, "notes_on_the_results": {"notes": ["Band gap in LAK, by VASP, on the structure that r²SCAN gave: 7.94 eV, direct, at Γ.", "Band gap in r²SCAN itself, by our DFT code in the ground state: 8.07 eV, direct, at Γ."]}, "run_times": {"this_calculation": ["VASP, LAK ground state and band-edge search (6 atoms, 128 k-points): 41 s on 16 vCPUs (AMD EPYC)."]}}